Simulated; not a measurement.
{"formula": "C11H10Cu2I2N2S", "space_group": "P-1", "property": "effective masses", "method": {"name": "r²SCAN+rVV10 without spin–orbit coupling or phonons, as the bare bands' conductivity masses, averaged over each edge's carriers at 300 K", "program": "The DFT code and BoltzTraP2 26.3.1", "known_error": "We have no test on bands as narrow as its holes', whose masses depend strongly on the functional, and whose real carriers often hop as small polarons, while in our tests the electrons' masses of 12 semiconductors were 8% off HSE06's."}, "notes": ["The layers lie in the ac plane.", "A carrier's mass is the harmonic mean over directions.", "The distance to the next band is the least at one k-point, among the states within 0.1 eV of the edge.", "A density-of-states mass gives the effective density of states at 300 K, and can lie under the conductivity mass where a band isn't parabolic.", "Spin–orbit coupling on its heavy atoms can change the masses markedly.", "Values are capped at 50 mₑ. A heavier mass is only rough, and the interpolation's noise can make it far too light.", "Coordinates of k are in the reciprocal axes of the conventional cell.", "The remaining notes are on the crystal's structure and ground state.", "r²SCAN binds monovalent Cu in halides too weakly against divalent Cu and the metal, by 0.3 to 0.5 eV for each Cu atom in our tests against measurement. So it makes the real CuCl, CuBr and CuI unstable, and halides with less Cu too stable.", "r²SCAN+rVV10 puts Cu's and Ag's filled d levels too high, so such a compound's gap is typically 0.6 to 1.1 eV too narrow, and can close."], "caution": "Some of these results are doubtful; see the notes after them.", "values": {"electron_mass_mₑ": 2.3, "electron_masses_by_direction_mₑ": {"along a": 0.81, "at 12° from [011]": 22, "at 24° from [01−1]": "over 50"}, "electron_mass_within_layers_mₑ": 1.6, "electron_density_of_states_mass_mₑ": 5.4, "effective_density_of_conduction_states_at_300_K_per_cm3": 3.1e+20, "conduction_bottom_at": "zone-boundary point k = (0, 0.5, 0)", "distance_to_the_next_conduction_band_eV": 0.14, "hole_mass_mₑ": 12, "hole_masses_by_direction_mₑ": {"at 8° from c": 7.4, "at 11° from b": 12, "at 3° from the normal to the bc plane": 26}, "hole_mass_within_layers_mₑ": 11, "hole_density_of_states_mass_mₑ": 10, "effective_density_of_valence_states_at_300_K_per_cm3": 8.5e+20, "valence_top_at": "near k = (0.17, 0, 0)", "distance_to_the_next_valence_band_eV": 0.0}, "structure": {"cell": {"a": 7.62, "b": 8.358, "c": 11.757, "alpha": 93.45, "beta": 91.34, "gamma": 109.84}, "sites": [["N", "2i", 0.1274, 0.4238, 0.3769], ["N", "2i", 0.2003, 0.22, 0.1219], ["H", "2i", 0.0173, 0.297, 0.0259], ["H", "2i", 0.0209, 0.1927, 0.4487], ["H", "2i", 0.0929, 0.888, 0.2863], ["H", "2i", 0.1167, 0.3822, 0.7706], ["H", "2i", 0.2057, 0.6509, 0.2997], ["H", "2i", 0.2273, 0.1561, 0.7989], ["H", "2i", 0.2631, 0.9471, 0.9321], ["H", "2i", 0.3068, 0.856, 0.6078], ["H", "2i", 0.4131, 0.0735, 0.3179], ["H", "2i", 0.4937, 0.0875, 0.1757], ["Cu", "2i", 0.3916, 0.4476, 0.4122], ["Cu", "2i", 0.4302, 0.4095, 0.0804], ["C", "2i", 0.0155, 0.715, 0.5991], ["C", "2i", 0.0283, 0.2005, 0.0805], ["C", "2i", 0.0704, 0.9719, 0.2251], ["C", "2i", 0.0872, 0.541, 0.3181], ["C", "2i", 0.092, 0.4769, 0.7199], ["C", "2i", 0.1064, 0.0512, 0.8212], ["C", "2i", 0.1275, 0.9344, 0.8945], ["C", "2i", 0.1994, 0.7423, 0.6319], ["C", "2i", 0.2212, 0.1073, 0.1936], ["C", "2i", 0.239, 0.6212, 0.6943], ["C", "2i", 0.4156, 0.1348, 0.2383], ["S", "2i", 0.4671, 0.6352, 0.7374], ["I", "2i", 0.3738, 0.6939, 0.0658], ["I", "2i", 0.3974, 0.2275, 0.563]], "relaxed_in": "r²SCAN+rVV10", "starting_structure": "a measured one from the Crystallography Open Database"}, "ground_state": {"method": "r²SCAN+rVV10", "program": "dft", "energy_above_hull_meV_per_atom": 224, "magnetic_order": "none"}, "notes_on_the_results": {"notes": ["Electrons, whose edge lies at the zone-boundary point k = (0, 0.5, 0): 0.81 mₑ along a, 21.8 at 12° from [011] and 200 at 24° from [01−1], with a harmonic mean of 2.34. Within the layers the mass runs from 0.81 mₑ along a to 31.5 along c, with a harmonic mean of 1.58. Their density-of-states mass, with all bands and valleys, is 5.38 mₑ. At the edge's own wavevector, the next band lies 0.24 eV higher. Among the states within 0.1 eV of the edge, that vertical distance falls to about 0.14 eV.", "HSE06 puts the conduction bottom at zone-boundary point k = (0, 0, 0.5), so the electrons' masses may differ from these."]}, "run_times": {"this_property": ["r²SCAN+rVV10 single point with band energies, 6 runs (56 atoms, 18 k-points): from 11 s (bands at 1 k-point) to 75 s (bands at 320 k-points) on 16 vCPUs (AMD EPYC), summing to 4.9 min.", "BoltzTraP2, band interpolation and Boltzmann transport (56 atoms, 9 bands, 569 irreducible k-points): 7 s on 4 vCPUs (AMD EPYC).", "Together these used 78 vCPU-minutes."]}}